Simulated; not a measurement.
{"formula": "Mg3Rh2Ag3", "space_group": "P-62m", "property": "orbital make-up of the electronic states", "method": {"name": "r²SCAN, with Löwdin's projections of the states", "program": "our DFT code", "known_error": "In our tests on 61 crystals, our DFT code and VASP agreed within 0.05 eV on a centre and 1 point on a share nine times in ten, but another choice of orbitals often changes a share by 10 to 60% of itself, and typically moves a centre by 0.1 eV, or by 0.3 for an early metal's d and 0.7 for a metal's p."}, "notes": ["Our DFT code projects the states on free atoms' orbitals, made orthogonal by Löwdin's method, and our own script averages over energy, so counts and shares are approximate.", "A shell's centre is the mean energy of the middle 80% of its filled states, over all its element's atoms, and its marks are the means around their 10% and 90% points. Its count includes its share of the bonds, so a formally empty shell has one too.", "Energies are from the Fermi level, and states are counted down to −12 eV. A shell may have gaps between its marks, so its centre is a mean and needn't be a level. Weight in a distant band can pull a mark far out, and the centre too.", "Densities of states are of both spins, and are converged to about 5%, except beside narrow peaks and in dips. Those at the Fermi level are averaged over about 0.1 eV, so beside a steep edge they take in its tail."], "caution": "Some of these results are doubtful; see the notes after them.", "values": {"filled_shells": {"Rh 4d": {"electrons_per_atom": 9.0, "centre_eV": -1.77, "lower_mark_eV": -3.5, "upper_mark_eV": -0.9}, "Ag 4d": {"electrons_per_atom": 9.9, "centre_eV": -4.87, "lower_mark_eV": -5.7, "upper_mark_eV": -3.6}}, "states_at_the_fermi_level_per_eV_per_atom": 0.32, "mean_states_per_eV_per_atom_in_ranges_from_the_fermi_level": {"−1.5 to 0 eV": 0.83, "−0.3 to 0 eV": 0.31, "0 to 0.3 eV": 0.3, "0 to 1.5 eV": 0.33}, "shares_at_the_fermi_level_percent": {"Rh 4d": 33, "Ag 4d": 5, "the rest": 62}, "states_at_the_fermi_level_per_eV_per_atom_of_its_element": {"Rh 4d": 0.42, "Ag 4d": 0.045}}, "structure": {"cell": {"a": 7.056, "c": 3.131}, "sites": [["Mg", "3f", 0.411, 0, 0], ["Rh", "2d", "1/3", "2/3", 0.5], ["Ag", "3g", 0.7704, 0, 0.5]], "relaxed_in": "r²SCAN", "starting_structure": "a calculated one from the Alexandria database"}, "ground_state": {"method": "r²SCAN", "program": "our DFT code", "energy_above_hull_meV_per_atom": 115, "magnetic_order": "none"}, "notes_on_the_results": {"notes": ["Within 1.5 eV of the Fermi level the density of states, per eV and atom and averaged over about 0.1 eV, is highest (1.60) at −1.05 eV. It stays above half of that from −2.73 to −0.83 eV, which reaches beyond those 1.5 eV. Within 1.5 eV of the Fermi level it is lowest (0.29) at −0.30 eV.", "The rest of the states lies in shells that aren't named, such as most elements' outer s, or in no orbital, as between the atoms. At the Fermi level it is so large that the named shells are a poor description. Most metals' empty p shells aren't projected on, so their neighbours' counts and shares take in part of that weight."]}, "run_times": {"this_property": ["Our DFT code, r²SCAN single point with density of states (8 atoms, 396 k-points, 2,541-point k-mesh for the density of states): 74 s on 4 vCPUs (Intel Xeon)."]}}